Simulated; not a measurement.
{"formula": "Y8C3As2", "space_group": "C2/m", "property": "plasma frequency and Fermi velocity", "method": {"name": "r²SCAN", "program": "The DFT code and BoltzTraP2 26.3.1", "known_error": "In our tests on 28 metals, its plasma frequencies missed the measured ones by 13% in the median and were mostly too high, most of all in the magnets Fe and FeSn, at 1.7 and 2.6 times the measured."}, "notes": ["BoltzTraP2 interpolated the bands from 1434 irreducible k-points. The sums over the Fermi surface are at 300 K, without spin–orbit coupling. The plasma frequency is Drude's, unscreened. All electrons are taken to have one mean free path λ, which isn't calculated. Correlations that make electrons heavier are left out.", "These are the figures of the magnetic order that is given, and can change much with that order.", "The remaining notes are on the crystal's structure and ground state.", "r²SCAN can give a metal moments that are too large, or that the real one lacks, and can choose the wrong order."], "values": {"plasma_frequency_eV": 1.55, "rms_fermi_velocity_1e5_m_per_s": 2.18, "resistivity_times_mean_free_path_1e-16_ohm_m2": 48.5, "lowest_plasma_frequency_eV": 1.29, "highest_plasma_frequency_eV": 1.71, "resistivity_times_mean_free_path_along_best_axis_1e-16_ohm_m2": 41.8, "resistivity_times_mean_free_path_along_worst_axis_1e-16_ohm_m2": 63.8, "spin_polarisation_of_current_percent": 31}, "structure": {"cell": {"a": 13.976, "b": 7.301, "c": 6.432, "beta": 106.46}, "sites": [["Y", "4i", 0.0972, 0, 0.3957], ["Y", "4i", 0.4033, 0, 0.5904], ["Y", "8j", 0.1034, 0.2431, 0.8897], ["C", "2a", 0, 0, 0], ["C", "4h", 0, 0.2466, 0.5], ["As", "4i", 0.2538, 0, 0.8123]], "relaxed_in": "r²SCAN", "starting_structure": "a calculated one from the Alexandria database"}, "ground_state": {"method": "r²SCAN", "program": "dft", "energy_above_hull_meV_per_atom": 121, "magnetic_order": "ferromagnetic", "kind_of_order_is_decided_in_this_method": false}, "notes_on_the_results": {"notes": ["The plasma frequency is 1.71 eV at 3° from c, 1.64 along b and 1.29 at 3° from the normal to the bc plane, with a root mean square of 1.55.", "The resistivity times λ is 41.8 × 10⁻¹⁶ Ω m² at 6° from c, 44.9 along b and 63.8 at 6° from the normal to the bc plane, with a harmonic mean of 48.5.", "The mean plasma frequency is 1.26 eV for the majority spin and 0.91 eV for the minority spin, which add in squares. In these sums the two spins have 0.32 and 0.15 states per eV and atom, with root-mean-square velocities of 2.14 and 2.27 × 10⁵ m/s. With one relaxation time, the current's spin polarisation is 31%, in favour of the majority spin."]}, "run_times": {"this_property": ["r²SCAN single point with band energies, 8 runs (13 atoms, 294 k-points, spin-polarised): from 31 s (bands at 72 k-points) to 84 s (bands at 512 k-points) on 16 vCPUs, summing to 7.3 min.", "BoltzTraP2, band interpolation and Boltzmann transport, 4 runs (13 atoms, 11 bands): from 3 s (72 irreducible k-points) to 10 s (1,434 irreducible k-points) on 4 vCPUs (Intel Xeon), summing to 21 s.", "Together these used 2.0 vCPU-hours."]}}